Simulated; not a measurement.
{"formula": "Sr2GdNbO6", "space_group": "P2_1/c", "property": "magnetic ordering temperature, exchange couplings and magnons", "method": {"name": "r²SCAN fit to collinear orders' energies, with a classical Monte Carlo", "program": "The DFT code and UppASD 6.0.2", "known_error": "Our tests had too few crystals with such spins to give its error."}, "notes": ["These values belong to the calculated collinear order, which may well not be the real one, and another order would have others.", "The couplings are from the energies of collinear orders, with the relaxed crystal held. 17 runs were made, in cells of up to 40 atoms. The k-meshes have 16 to 36 points.", "The Curie–Weiss temperature is much rougher than an ordering temperature, and can have the wrong sign where couplings compete.", "A coupling's neighbours are the number of such pairs that an atom of its first site has, on average.", "With the same couplings, quantum spins S would have mean-field and Curie–Weiss temperatures (S + 1)/S times as large as these classical ones.", "The model leaves out the spins' dipolar energy, which matters where they order at a few kelvin.", "The remaining notes are on the crystal's structure and ground state.", "In a wide-gap oxide of Ti, V, Nb, Ta, Mo or W, the gap in r²SCAN is typically 0 to 15% below the measured edge of absorption, by our tests.", "r²SCAN can choose the wrong magnetic order, or give one to a crystal that really has none."], "caution": "The crystal's structure or ground state is in some doubt; see the notes after the results.", "values": {"curie_temperature_K": 0.2, "mean_field_temperature_K": 0.29, "curie_weiss_temperature_K": 0.29, "model_keeps_the_order": true, "magnon_bandwidth_meV": 0.048, "spin_wave_stiffness_meV_Å2": 0.086, "exchange_stiffness_pJ_per_m": 0.0, "mean_spins_with_what_they_induce_μB": {"Gd": 7.0}, "chief_couplings": [{"pair": "Gd–Gd", "distance_Å": 5.86, "neighbours": 4, "J_meV": 0.01}, {"pair": "Gd–Gd", "distance_Å": 5.88, "neighbours": 4, "J_meV": 0.01}, {"pair": "Gd–Gd", "distance_Å": 5.93, "neighbours": 2, "J_meV": 0.0}, {"pair": "Gd–Gd", "distance_Å": 8.29, "neighbours": 2, "J_meV": 0.0}, {"pair": "Gd–Gd", "distance_Å": 8.32, "neighbours": 2, "J_meV": -0.01}]}, "structure": {"cell": {"a": 5.83, "b": 5.935, "c": 10.116, "beta": 124.95}, "sites": [["Sr", "4e", 0.2592, 0.0407, 0.7494], ["Gd", "2a", 0, 0, 0], ["Nb", "2d", 0.5, 0, 0.5], ["O", "4e", 0.1809, 0.0283, 0.2678], ["O", "4e", 0.2696, 0.6927, 0.0438], ["O", "4e", 0.3593, 0.2255, 0.0488]], "relaxed_in": "r²SCAN", "starting_structure": "a calculated one from the Open Quantum Materials Database"}, "ground_state": {"method": "r²SCAN", "program": "dft", "energy_above_hull_meV_per_atom": 0, "magnetic_order": "ferromagnetic", "kind_of_order_is_decided_in_this_method": false}, "notes_on_the_results": {"notes": ["They are fitted to E = −Σ J e·e over pairs of unit vectors, so a positive J favours parallel spins. There are 6 couplings, out to 8.3 Å, which take in those of longer bonds. Of the couplings, 1 is too small to tell from none, and taken as none. The fit misses the energies by 0.00 meV per spin, where those energies span 0.09 meV per spin.", "All of one atom's couplings add up to: Gd +0.07 meV.", "In the model this order is stable against every small turn, so no spiral, canting or other order lies lower.", "The magnons are from linear spin-wave theory without anisotropy. Their stiffness is the geometric mean of three principal values that run from 0.05 to 0.13 meV Å².", "The remaining notes are on the crystal's structure and ground state.", "Learned potentials relaxed some other structures of this formula and put them higher, and DFT didn't calculate them, so one may still be lower.", "The magnetic order is undecided, since the lowest states are too close to rank with confidence.", "The gap depends on the order: in r²SCAN and on the same k-points, another state, with opposed spins and no net moment, has a gap that is 0.17 eV wider."]}, "run_times": {"this_property": ["r²SCAN single point, 16 runs (spin-polarised): from 11 s (20 atoms, 36 k-points) to 35 s (40 atoms, 16 k-points) on 16 vCPUs (AMD EPYC), summing to 5.5 min.", "r²SCAN single point (20 atoms, 36 k-points, spin-polarised): 22 s on 4 vCPUs (AMD EPYC).", "UppASD, classical Heisenberg Monte Carlo temperature scan with the model's ground state and spin waves (2 spins and 14 couplings per cell, supercells of some thousands of spins): 17 s on 16 vCPUs (AMD EPYC).", "Together these used 94 vCPU-minutes."]}}